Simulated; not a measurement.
{"formula": "Ta4ZnGa", "space_group": "P4/mcc", "property": "relaxed structure and formation energy", "method": {"name": "r²SCAN", "program": "dft", "known_error": "On alloys and other crystals with few anions or none in our tests, it missed measured formation enthalpies by 0.05 eV per atom and volumes by 1.5% on average. Its competing phases and elements may have used any of our builds. Put on one zero, their energies agreed within 0.13 meV per atom in nine of ten, but about one magnetic run in fifty ended in another state."}, "notes": ["A learned potential took the relaxation's first steps, and DFT finished it. No distortion of lower symmetry was looked for, except any that an order of spins or orbitals brings, so the crystal may be unstable against one.", "The values with spin–orbit coupling rest on a further run, with no atom moved. All the others leave it out.", "The hull is built from a list of measured and predicted phases of these elements, in the same method. Most of those were relaxed by a learned potential and then loosely by DFT, which in a few left the potential's cell as it was.", "In our tests the cohesive energies of 22 transition metals missed by 0.4 eV per atom on average, and a compound carries its elements' errors in proportion.", "The states at the Fermi level are averaged over about 0.1 eV.", "The formation energy is relative to bcc Ta, hcp Zn and α-Ga.", "Our list of phases has no other structure of this formula, so none was compared."], "structure": {"cell": {"a": 6.276, "c": 5.059}, "sites": [["Ta", "8m", 0.1538, 0.3417, 0], ["Zn", "2a", 0, 0, 0.25], ["Ga", "2c", 0.5, 0.5, 0.25]], "relaxed_in": "r²SCAN", "before_relaxation": {"source": "a calculated one from the Alexandria database", "space_group": "P4/mcc", "cell": {"a": 6.311, "c": 5.102}, "sites": [["Ta", "8m", 0.1539, 0.3429, 0], ["Zn", "2a", 0, 0, 0.25], ["Ga", "2c", 0.5, 0.5, 0.25]]}}, "values": {"formation_energy_eV_per_atom": -0.171, "energy_above_hull_meV_per_atom": 34, "cohesive_energy_eV_per_atom": 6.19, "band_gap_eV": 0.0, "states_at_fermi_level_per_eV_per_atom": 0.57, "unenhanced_sommerfeld_coefficient_mJ_per_K2_per_mol_of_atoms": 1.34, "density_g_per_cm3": 14.32, "volume_Å3_per_atom": 16.61, "magnetic_order": "none", "formation_energy_with_spin_orbit_eV_per_atom": -0.176, "band_gap_with_spin_orbit_eV": 0.0, "states_at_fermi_level_with_spin_orbit_per_eV_per_atom": 0.59, "dimensions_of_bonding": 3, "is_polar": false, "nearest_neighbours_Å": {"Ga–Ga": 2.53, "Zn–Zn": 2.53, "Ta–Zn": 2.67}, "neighbours": {"Ta": "2 Zn at 2.67 Å, 2 Ga at 2.70 Å and 11 Ta at 2.77 to 3.38 Å", "Zn": "2 Zn at 2.53 Å and 8 Ta at 2.67 Å", "Ga": "2 Ga at 2.53 Å and 8 Ta at 2.70 Å"}, "lowest_mixture_of_other_formulas": [{"formula": "Ta2Ga", "space_group": "I4/mcm", "share_of_atoms": 0.5, "formation_energy_eV_per_atom": -0.308, "structure_is_from": "OQMD"}, {"formula": "Ta4Zn3", "space_group": "P6/mmm", "share_of_atoms": 0.389, "formation_energy_eV_per_atom": -0.128, "structure_is_from": "Alexandria"}, {"formula": "Ta", "space_group": "P-42_1m", "share_of_atoms": 0.111, "formation_energy_eV_per_atom": -0.01, "lies_below_the_elements_reference": true, "structure_is_from": "the Materials Project"}], "energy_above_that_mixture_meV_per_atom": 34}, "notes_on_the_results": {"notes": ["No lower state came from starting with parallel spins."]}, "run_times": {"relaxation_and_ground_state": ["The learned potential PET-MAD, first guess at the structure, which DFT may not use (12 atoms): 8 s on 4 vCPUs (AMD EPYC).", "r²SCAN single point, 5 runs (12 atoms): from 9 s (160 k-points, light settings) to 18 s (432 k-points) on 4 vCPUs (AMD EPYC), summing to 70 s.", "r²SCAN relaxation (12 atoms, 180 k-points, 5 steps): 8 s on 16 vCPUs (AMD EPYC).", "r²SCAN single point with band energies (12 atoms, 250 k-points, bands at 115 k-points): 10 s on 16 vCPUs (AMD EPYC).", "r²SCAN single point with density of states (12 atoms, 108 k-points, 864-point k-mesh for the density of states): 17 s on 4 vCPUs (AMD EPYC).", "r²SCAN+SOC single point with density of states (12 atoms, 108 k-points, 864-point k-mesh for the density of states): 21 s on 16 vCPUs (AMD EPYC).", "Together these used 17 vCPU-minutes."]}}